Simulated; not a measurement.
{"title": "A matched pair for the selective deposition of Ru: Ru(EtCp)₂, with BuSH as the inhibitor, on Ru(0001) and on GaN", "precursor": "Ru(EtCp)₂ [bis(ethylcyclopentadienyl)ruthenium]", "inhibitor": "BuSH [butanethiol]", "co-reactant": "H₂ [hydrogen]", "series": ["Selective deposition: Ru(EtCp)₂ [bis(ethylcyclopentadienyl)ruthenium], after BuSH [butanethiol], on two surfaces. The first is bare Ru(0001), and the second is each member in turn"], "method": "Plane-wave PAW DFT, on periodic slabs. Learned potentials quenched any glass and proposed the poses and paths, and r²SCAN+rVV10 refined the lowest, so it gives the structures, bond lengths and charges. The other functionals' energies are single points on those structures, with hybrids only where the slab has a gap. A lower pose or path may exist, and only a few sorts of first reaction were searched. On a layer those were up to three sorts at what is left of the surface, and one attack on the inhibitor.", "known_errors": "Such calculations failed our test of whether they predict a measured selectivity. A kinetic rule, which we fixed beforehand, turned their energies into a call of growth on one surface, on the other, or with no selectivity. It was right for 22 of 50 published cases (44%), where always saying “no selectivity” is right for 25. Of the 25 selective cases it got 6 and had 3 backwards, and it called 9 of the other 25 selective. Where all the functionals agreed it was right for 19 of 38. On 24 further cases it got 11, as does that same guess. This tests the slabs, the energies and that rule together, and says nothing of any one energy's accuracy. The simpler comparisons of rates that are given here weren't tested themselves, and neither they nor the methods' agreement should be read as a forecast of whether or where a film grows. Each surface is one small, ideal patch, which is taken to stay as it is. A rate is that of the most reactive site that was found, however scarce, so a face with few such sites can seem as reactive as one with many. Steps, grain boundaries, dirt, later reactions, the precursor's decomposition in the gas and the growth of nuclei are left out, so a ratio of first steps' rates isn't a film's selectivity. This method's transition states missed our check against measurements: r²SCAN+rVV10 put 18 of 19, mostly of small molecules on silicon and metals, lower against the gas than experiments do, and was off by 0.38 eV on average (76% of their mean size, or 3.7 decades in a rate at 250 °C), and rev-vdW-DF2 by 0.30 eV (59%). A second check judged r²SCAN+rVV10's mean errors by pass marks that we fixed beforehand. Its measurements are mostly of small molecules, and its desorptions mostly of weakly bound ones, near 200 K. The 55 free-energy barriers to desorption from metals were 22% off, mostly too high, which passes, but is no better than guessing one value for all (rev-vdW-DF2 was 30% off, mostly too low, and misses). Without Au and Ag r²SCAN+rVV10's error is 32%, which would miss. The 31 on bare oxides and graphite were 18% off, which passes (rev-vdW-DF2 was 29% off, and misses). The 20 prefactors of desorption were 1.5 decades off, mostly too high, which only just passes, but is no better than guessing one value for all. The 16 free-energy barriers to a first reaction on metals were 26% off, mostly too low, which misses (rev-vdW-DF2 was 26% off, mostly too low, and misses). The 14 free-energy barriers to a layer's decomposition on metals were 51% off, mostly too high, which misses, and is no better than guessing one value for all (rev-vdW-DF2 was 50% off, and misses). The worst was four times too high, in a perfect layer that left its fragments no free site, and 3 more layers gave no value. The 10 chances that a precursor reacts at a collision were 4.2 decades off, too high in 8, which misses, and is no better than guessing one value for all (rev-vdW-DF2 was 4.0 decades off, too high in 8, and misses). About half of those references are our estimates from the dose that saturates a face, whereas the calculation is for its best site. The 12 chances that H₂ or CH₄ reacts at a collision with a metal were 1.6 decades off, too high in 12, which passes (rev-vdW-DF2 was 1.0 decades off, too high in 10, and passes). The 43 full layers' densities were 27% off, which misses. On metals the outcome was right for 42 of 43 molecules that react on heating, and 18 of 27 that leave whole, which misses. Another 5 of its slowest cases hadn't ended. No rate was checked for a precursor of Mo, Ru or Hf, on a native oxide, or for any precursor on a layer. The GaN slab isn't in its lowest form. The values here count from the slab as it was prepared, unless they say otherwise.", "definitions": "Energies are electronic ones, in eV, with no zero-point term. A binding energy, a top and a reaction energy count from the surface and the molecule apart, and are negative where they lie lower. A reaction's top is its highest saddle, or what stands in for one, and its products may lie higher still. Its barrier is that top above the whole molecule's bound state, as it's given. No barrier was searched between that state and the gas or a path's start, so the desorption barrier is taken as the binding's size. A reaction's values are those of the site where its path was followed, and its product may lie lower at another. A table of the fastest reaction's rates takes each method's own fastest at each temperature. But on a layer each reaction's way in from the gas was followed too, and gives the top where it's the harder step. A layer's loss counts from the intact layer, with any co-reactant apart. It's that of one of the better-held molecules, so a weaker one may go sooner, and the last ones later. A method that has no value for it is given r²SCAN+rVV10's in the fates. Those and the uptakes are a freshly dosed layer's, before any co-reactant. A star marks what is bound to the surface, and ·H a molecule or ligand that has taken up a hydrogen.", "rates": {"about": "Rates are by transition-state theory, from each named method's energies on r²SCAN+rVV10's structures, with a value for each temperature. The spread is the range of the methods' logarithms. rev-vdW-DF2 and optB88-vdW are close kin, so their agreement shows little. Gases are ideal, with their translation, rigid rotation, symmetry number and spin. Calculated vibrations are r²SCAN+rVV10's harmonic ones, of the whole molecule and of the surface's light atoms that it engages. A small imaginary one counts as real, and any under 50 cm⁻¹ is raised to that. Estimated vibrations come from a rule of ours, which turns a gas's rigid motions into soft vibrations and is fitted to calculated ones, so their prefactors are only typical ones. On 919 calculated states, most of them outside that fit, it misses the free energy's thermal part by 12% on average (about 13-fold in a rate at 280 °C), and by far more with bulky ligands, so it's shifted to match a like calculated state where there is one. For a bulky precursor that is bonded or reacting on an insulator's layer, that shift instead comes from fits of ours to how tightly its structure is held, made on about 4,000 calculated states. With each face left out in turn, they miss those states' thermal part by 5% on average (about threefold in a rate at 250 °C). They're less sure in the most crowded states, and at a top that is no saddle. On a conductor's layer the same fits are used, and are less sure, since they were made on insulators. They're corrected there by half of their mean miss on the clean face, for that precursor or else for others. Every site is taken to cover 0.2 nm², to match the calculated one, to ignore its neighbours and to trap each molecule that strikes it while it's empty. Desorption follows from that by detailed balance. “At once” marks a constant over kT/h, about 10¹³ s⁻¹, where this theory fails and no spread is given. A reaction's rate is how fast an unreacted site is converted for good, if that were its only reaction. A product can fall back until its by-product leaves, or until a further step uses it up, which is assumed to take a second. Only the time that a site spends unreacted is counted, so a rate can exceed that step's. A layer's group that leaves as a molecule counts as lost only once it's in the gas. An H atom that splits off an arriving molecule on a metal is assumed not to return. The rate includes the wait for a molecule, so it can't exceed the collisions, and methods that all reach that limit may still differ on the barrier. Tunnelling, other conformers and a weakly bound molecule's free gliding are left out, so the spread isn't the whole error. These are single steps on an ideal face, and not rates of growth.", "celsius": [150, 250, 350], "pressures_Pa": {"precursor": 10, "inhibitor": 100, "co-reactant": 100}}, "surfaces": {"Ru(0001)": {"is": "bare Ru(0001)", "work_function_eV": {"r²SCAN+rVV10": 5.15}}, "GaN": {"is": "GaN(0001), with OH on three in four of the top Ga atoms and H₂O on the rest", "note": "The slab is undoped, so the field of the crystal's spontaneous polarisation isn't screened by carriers.", "slab's_band_edges_from_the_vacuum_eV": {"r²SCAN+rVV10": {"highest_filled": -6.6, "lowest_empty": -3.56}, "HSE06-D3(BJ)": {"highest_filled": -7.2, "lowest_empty": -3.44}}}}, "precursor_on_the_clean_surfaces": {"Ru(0001)": {"cell": "1.01 nm², 64 atoms before the gas, 3×3 k-points and 510 eV", "doubts": ["Some of these results are doubtful; see the notes after them."], "whole_molecule": {"held_by": "3 bonds between its Ru and the face's Ru and 5 bonds between its C and the face's Ru", "shortest_distances_Å": {"its Ru to the face's Ru": 2.56, "its C to the face's Ru": 2.14}, "its_most_stretched_bond": "Ru–C, by 114%", "bader_charge_of_the_bound_molecule_e": -0.38, "binding_energy_eV": {"r²SCAN+rVV10": -3.15, "rev-vdW-DF2": -2.7, "optB88-vdW": -2.62, "spread": "0.53 eV (17%)"}, "vibrations": "calculated", "desorption": {"log10_prefactor_per_second_at_250_C": 18.1, "log10_rate_constant_per_second": {"r²SCAN+rVV10": [-20.3, -13.0, -8.0], "rev-vdW-DF2": [-15.0, -8.6, -4.3], "optB88-vdW": [-14.0, -7.9, -3.7], "spread": [6.3, 5.1, 4.3]}}}, "fastest_reaction_by_r²SCAN+rVV10_at_250_C": {"equation": "Ru(EtCp)₂ → C₁₄H₁₇Ru* + H*, by C–H scission", "doubts": ["Its top is the highest structure on the lowest way through all that DFT's search calculated, and may be no true saddle.", "Some of these results are doubtful; see the notes after them."], "sort": "scission of one of its C–H bonds", "lengths_at_its_top_Å": {"C–H, parting": 1.44}, "bader_charge_of_the_gas's_atoms_at_its_end_e": -0.59, "reaction_energy_eV": {"r²SCAN+rVV10": -3.94, "rev-vdW-DF2": -3.44, "optB88-vdW": -3.31, "spread": "0.63 eV (16%)"}, "vibrations": "calculated", "log10_prefactor_per_second_at_250_C": 13.0, "notes_on_the_results": {"doubts": ["An approximate top stands in for its transition state, so its rate is rough.", "On its path the molecule comes near its periodic image, so the values include that contact."]}}, "other_reactions": [{"equation": "Ru(EtCp)₂ → Ru(EtCp)* + EtCp*", "no_result": "DFT followed it, but its top, its product or its rate was unsound, so its values are left out. As calculated it wasn't clearly faster than those that are given, though it might be."}], "notes_on_the_results": {"doubts": ["The bound molecule comes within 2.3 Å of its periodic image, so its energy includes that contact.", "The bound molecule has a bond far longer than in the gas (Ru–C, by 114%), so it's only loosely called whole. Its binding, and the barriers that count from it, are those of a molecule that has already opened or partly come apart."]}}, "GaN": {"cell": "1.05 nm², 132 atoms before the gas, 2×2 k-points and 540 eV", "whole_molecule": {"held_by": "no bond or hydrogen bond, going by distances", "shortest_distances_Å": {"its H to the face's H": 2.07}, "bader_charge_of_the_bound_molecule_e": 0.02, "binding_energy_eV": {"r²SCAN+rVV10": -0.84, "rev-vdW-DF2": -0.68, "optB88-vdW": -1.0, "HSE06-D3(BJ)": -0.85, "ωB97M-V": -0.88, "spread": "0.32 eV (38%)"}, "vibrations": "calculated", "desorption": {"log10_prefactor_per_second_at_250_C": 17.6, "log10_rate_constant_per_second": {"r²SCAN+rVV10": [9.0, 10.6, 11.7], "rev-vdW-DF2": [10.9, 12.2, 13.0], "optB88-vdW": [7.1, 9.1, 10.5], "HSE06-D3(BJ)": [8.9, 10.5, 11.7], "ωB97M-V": [8.5, 10.3, 11.4], "spread": [3.8, 3.1, 2.5]}}}, "fastest_reaction_by_r²SCAN+rVV10_at_250_C": {"equation": "O–H* + Ru(EtCp)₂ → O–Ru(EtCp)* + EtCpH", "doubts": ["Some of these results are doubtful; see the notes after them."], "sort": "exchange of its EtCp with the face's O–H", "lengths_at_its_top_Å": {"O–H, parting": 2.64, "H–C, forming": 1.09, "Ru–O, forming": 2.41}, "reaction_energy_with_the_by_product_in_the_gas_eV": {"r²SCAN+rVV10": 0.72, "rev-vdW-DF2": 0.89, "optB88-vdW": 0.58, "HSE06-D3(BJ)": 0.77, "spread": "0.31 eV (43%)"}, "desorption_barrier_of_the_by_product_eV": "The products lie under 0.1 eV higher apart than where the path ended, which may be a strained state.", "vibrations": "calculated", "log10_prefactor_per_second_at_250_C": 12.3, "notes_on_the_results": {"doubts": ["Another proposed path, which might be lower, came to nothing in DFT."]}}}}, "inhibitor_on_the_clean_surfaces": {"Ru(0001)": {"cell": "1.01 nm², 64 atoms before the gas, 3×3 k-points and 510 eV", "whole_molecule": {"held_by": "2 bonds between its S and the face's Ru", "shortest_distances_Å": {"its S to the face's Ru": 2.3}, "bader_charge_of_the_bound_molecule_e": -0.01, "binding_energy_eV": {"r²SCAN+rVV10": -2.08, "rev-vdW-DF2": -1.77, "optB88-vdW": -1.71, "spread": "0.37 eV (18%)"}, "vibrations": "calculated", "desorption": {"log10_prefactor_per_second_at_250_C": 18.3, "log10_rate_constant_per_second": {"r²SCAN+rVV10": [-5.8, -1.2, 1.9], "rev-vdW-DF2": [-2.1, 1.8, 4.5], "optB88-vdW": [-1.4, 2.4, 4.9], "spread": [4.4, 3.6, 3.0]}}}, "fastest_reaction_by_r²SCAN+rVV10_at_250_C": {"equation": "BuSH → SBu* + H*, by S–H scission", "sort": "scission of its S–H bond", "lengths_at_its_top_Å": {"S–H, parting": 1.4}, "bader_charge_of_the_gas's_atoms_at_its_end_e": -0.54, "reaction_energy_eV": {"r²SCAN+rVV10": -3.55, "rev-vdW-DF2": -3.14, "optB88-vdW": -3.02, "spread": "0.53 eV (15%)"}, "vibrations": "calculated", "log10_prefactor_per_second_at_250_C": 12.3}, "other_reactions": [{"equation": "BuSH → C₄H₉S* + H*, by C–H scission", "doubts": ["Some of these results are doubtful; see the notes after them."], "r²SCAN+rVV10": {"reaction_energy_eV": -2.51}, "notes_on_the_results": {"doubts": ["Its reaction energy is that of a lower form of the product, to which no way was calculated."]}}]}, "GaN": {"cell": "1.05 nm², 132 atoms before the gas, 2×2 k-points and 540 eV", "whole_molecule": {"held_by": "1 hydrogen bond between its S and the face's H and 1 hydrogen bond between its H and the face's O", "shortest_distances_Å": {"its S to the face's H": 2.25, "its H to the face's O": 2.01}, "bader_charge_of_the_bound_molecule_e": 0.03, "binding_energy_eV": {"r²SCAN+rVV10": -0.66, "rev-vdW-DF2": -0.58, "optB88-vdW": -0.75, "HSE06-D3(BJ)": -0.67, "ωB97M-V": -0.61, "spread": "0.17 eV (26%)"}, "vibrations": "calculated", "desorption": {"log10_prefactor_per_second_at_250_C": 17.3, "log10_rate_constant_per_second": {"r²SCAN+rVV10": [10.8, 12.1, 12.9], "rev-vdW-DF2": [11.7, 12.8, "at once"], "optB88-vdW": [9.7, 11.2, 12.2], "HSE06-D3(BJ)": [10.6, 11.9, 12.8], "ωB97M-V": [11.4, 12.5, "at once"], "spread": [2.0, 1.6, null]}}}, "fastest_reaction_by_r²SCAN+rVV10_at_250_C": {"equation": "OH* + BuSH → SBu* + H₂O", "sort": "condensation of its S–H with the face's O–H group", "lengths_at_its_top_Å": {"S–H, parting": 1.95, "H–O, forming": 0.99, "Ga–S, forming": 2.92}, "desorption_barrier_of_the_by_product_eV": {"r²SCAN+rVV10": 0.56, "rev-vdW-DF2": 0.5, "optB88-vdW": 0.53, "HSE06-D3(BJ)": 0.51, "ωB97M-V": 0.46, "spread": "0.10 eV (18%)"}, "vibrations": "calculated", "log10_prefactor_per_second_at_250_C": 10.6, "notes_on_the_results": {"doubts": ["A path with a saddle 0.56 eV lower was passed over, for its poorer product or its other stages."]}}}}, "inhibitor_layers": {"Ru(0001)": {"form": "a layer of C₄H₉S from BuSH, held by S–Ru bonds (BuSH → C₄H₉S* + ½ H₂)", "molecules_in_the_cell": 9, "molecules_per_nm2": 5.7, "height_Å": 7.7, "bonds_to_the_face": {"S–Ru": {"for_each_molecule": 2.8, "mean_Å": 2.37}}, "share_of_the_face_hidden_from_above": 0.99, "widest_opening_from_above_Å": 0.2, "widest_opening_with_one_missing_Å": 2.3, "energy_of_adding_the_first_eV": {"r²SCAN+rVV10": -2.93, "rev-vdW-DF2": -2.64, "optB88-vdW": -2.6, "spread": "0.33 eV (11%)"}, "loss_by_heat": {"equation": "C₄H₉S* → C₄H₉* + S*", "doubts": ["Some of these results are doubtful; see the notes after them."], "reaction_energy_eV": {"r²SCAN+rVV10": 0.16, "rev-vdW-DF2": 0.11, "optB88-vdW": 0.09, "spread": "0.07 eV (44%)"}, "vibrations": "calculated and estimated", "log10_rate_of_crossing_its_top_per_molecule_per_second": {"r²SCAN+rVV10": [4.7, 6.3, 7.4], "rev-vdW-DF2": [5.4, 6.8, 7.8], "optB88-vdW": [5.0, 6.5, 7.6], "spread": [0.7, 0.5, 0.4]}, "notes_on_the_results": {"doubts": ["By r²SCAN+rVV10 at 250 °C its product mostly falls back, so its rate of crossing is an upper limit on its decomposing by this path.", "In C₄H₉S* → C₄H₉* + S* nothing was followed to the gas. Its products were reached by no joined path, and may still lie far above their lowest places. So the molecule may decompose nearly as fast as it crosses that top.", "Its reaction energy is that of a lower form of the product, to which no way was calculated.", "The layer is crowded, in that its weakest molecule gains 1.0 eV less than a lone one in r²SCAN+rVV10. Any one molecule's loss can relieve that, so a fast loss may only thin the layer.", "Some states of C₄H₉S* → C₄H₈ + SH* were found at another of the layer's molecules than its first path, so the atoms that are listed for those may be a bystander's."]}}, "loss_by_H₂": {"equation": "C₄H₉S* + H₂ → BuSH + H*", "doubts": ["Some of these results are doubtful; see the notes after them."], "note": "In r²SCAN+rVV10 its top is crossed far faster than this, and the rate is set by the escape of what leaves.", "reaction_energy_with_the_by_product_adsorbed_eV": {"r²SCAN+rVV10": 0.46, "rev-vdW-DF2": 0.58, "optB88-vdW": 0.65, "spread": "0.19 eV (41%)"}, "reaction_energy_with_the_by_product_in_the_gas_eV": {"r²SCAN+rVV10": 1.57, "rev-vdW-DF2": 1.49, "optB88-vdW": 1.74, "spread": "0.25 eV (16%)"}, "vibrations": "calculated", "log10_rate_per_molecule_per_second": {"r²SCAN+rVV10": [-9.5, -5.2, -2.9], "rev-vdW-DF2": [-7.8, -4.5, -2.4], "optB88-vdW": [-10.8, -6.9, -4.3], "spread": [3.0, 2.4, 1.9]}, "notes_on_the_results": {"doubts": ["Another proposed path, which might be lower, came to nothing in DFT.", "A stretch of its way has no located saddle, and a higher one may lie there.", "Its saddle is very loose, or another motion's.", "This is of H₂'s binding. No bound state of the whole molecule was found.", "The layer is crowded, in that its weakest molecule gains 1.0 eV less than a lone one in r²SCAN+rVV10. Any one molecule's loss can relieve that, so a fast loss may only thin the layer."]}}}, "GaN": {"form": "a layer of C₄H₉S from BuSH, held by S–Ga bonds, in place of some of the face's OH (BuSH + OH* → C₄H₉S* + H₂O)", "doubts": ["Some of these results are doubtful; see the notes after them."], "molecules_in_the_cell": 3, "molecules_per_nm2": 2.9, "height_Å": 5.8, "bonds_to_the_face": {"S–Ga": {"for_each_molecule": 1.0, "mean_Å": 2.28}}, "share_of_the_face_hidden_from_above": 0.63, "widest_opening_from_above_Å": 5.4, "widest_opening_with_one_missing_Å": 5.8, "face's_protons_left_in_the_cell": {"O–H": 12}, "energy_of_adding_the_first_eV": {"r²SCAN+rVV10": -0.26, "rev-vdW-DF2": -0.26, "optB88-vdW": -0.32, "HSE06-D3(BJ)": -0.46, "ωB97M-V": -0.26, "spread": "0.20 eV (77%)"}, "notes_on_the_results": {"doubts": ["By r²SCAN+rVV10 this form wouldn't be taken up in 100 s at 100 Pa and then stay for a second, between 100 and 300 °C, so the layer may not form.", "The layer that we call full hides 63% of the face, not counting the face's own groups, and has an opening 5.4 Å wide. Molecules in another form might fill that."]}}}, "precursor_on_a_full_layer": {"Ru(0001)": {"note": "These take the layer as given, though r²SCAN+rVV10 doesn't show it to stay at 150 or 250 or 350 °C.", "not_searched": ["The clean face's reaction Ru(EtCp)₂ → Ru(EtCp)* + EtCp* wasn't searched here."], "whole_molecule": {"held_by": "no bond or hydrogen bond, going by distances", "shortest_distances_Å": {"its H to an inhibitor's H": 2.16}, "height_of_its_Ru_above_the_undisturbed_layer's_highest_heavy_atom_Å": 3.6, "bader_charge_of_the_bound_molecule_e": 0.01, "binding_energy_eV": {"r²SCAN+rVV10": -0.57, "rev-vdW-DF2": -0.49, "optB88-vdW": -0.75, "spread": "0.26 eV (46%)"}, "vibrations": "estimated", "desorption": {"log10_rate_constant_per_second": {"r²SCAN+rVV10": [12.7, "at once", "at once"], "rev-vdW-DF2": ["at once", "at once", "at once"], "optB88-vdW": [10.7, 12.1, 13.1]}}}}, "GaN": "It wasn't calculated, since this layer isn't shown to stay at any of these temperatures, by any of the methods."}, "precursor_on_a_layer_with_one_molecule_missing": {"GaN": "It wasn't calculated, since this layer isn't shown to stay at any of these temperatures, by any of the methods."}, "comparison": {"about": "These are calculated steps on ideal slabs, and no forecast of whether or where a film grows, even where the methods agree. A rule that we built on such steps called 22 of 50 published cases of selective deposition rightly (44%), where always saying “no selectivity” gets 25. What follows comes from the same states as the rates above. The precursor's uptake is how often an empty site gains it for at least a second. Where the bound molecule stays that long, every collision is assumed to count, less any that a calculated saddle before that state turns back. Otherwise it's the collisions times the chance of its likeliest reaction that leaves its central atom there. It has a range where a product can fall back or carry that atom off, or where the whole molecule, if it ignored its neighbours, would fill most sites but leaves within a second, as the further step that uses that state up takes a second or no time. Where r²SCAN+rVV10 has a by-product leave within that second, its calculated exit is the further step, and gives no range. By our own criterion the inhibitor stays where a lone molecule takes the layer's form within 100 s at 100 Pa, and then can't return to the gas within a second. A form that loses an H to a metal, or an acidic one to a bare metallic nitride's N or a metal's adsorbed O (whose hop to the metal is assumed), stays instead unless it's over 0.2 eV uphill in free energy, with that H adsorbed or gone as H₂ at 0.1 Pa, and always where we lack the H's energy. The layer is then taken to be complete, unless heat removes one of its molecules, or takes one over the top of a scission on a metal (other than a β hydrogen's), within a second, which may only thin it, and the precursor then has no rate. Nor has it where a form that wouldn't last crosses such a top, or loses one of two fragments other than H, sooner than it returns to the gas. Otherwise, where no form stays the surface is taken to be clean, though a few molecules may still break there, and where only another form does, whose layer wasn't calculated, the precursor has no rate. A layer is full by our own cut-off on what a further molecule gains, and a missing molecule's site is as it was before the inhibitor came. Further bonds, cross-links and reactions of a molecule's leftover ligands are left out, and only a few sorts of loss were searched. A form that has given off a by-product is assumed not to return, though on a hydroxylated oxide it might, by taking a neighbouring OH's proton.", "the_inhibitor's_fate": {"Ru(0001)": {"r²SCAN+rVV10": ["thins or decomposes", "thins or decomposes", "thins or decomposes"], "rev-vdW-DF2": ["thins or decomposes", "thins or decomposes", "thins or decomposes"], "optB88-vdW": ["thins or decomposes", "thins or decomposes", "thins or decomposes"]}, "GaN": {"r²SCAN+rVV10": ["reacts too slowly to stay", "reacts too slowly to stay", "reacts too slowly to stay"], "rev-vdW-DF2": ["reacts too slowly to stay", "reacts too slowly to stay", "reacts too slowly to stay"], "optB88-vdW": ["reacts too slowly to stay", "reacts too slowly to stay", "reacts too slowly to stay"], "HSE06-D3(BJ)": ["reacts too slowly to stay", "reacts too slowly to stay", "reacts too slowly to stay"], "ωB97M-V": ["reacts too slowly to stay", "reacts too slowly to stay", "reacts too slowly to stay"]}}, "log10_of_the_precursor's_uptake_on_Ru(0001)_over_that_on_GaN": {"without the inhibitor": {"r²SCAN+rVV10": [25.5, 21.7, 19.0], "rev-vdW-DF2": [27.6, 23.4, 20.5], "optB88-vdW": [22.1, 18.9, 16.7], "spread": [5.5, 4.5, 3.8]}}, "at_250_C": {"the inhibitor": "By r²SCAN+rVV10, on Ru(0001) the inhibitor thins or decomposes, and on GaN it reacts too slowly to stay. On Ru(0001) heat breaks up a better-held molecule of the layer in very roughly 10^-6 s (C₄H₉S* → C₄H₉* + S*, +0.2 eV), though its fragments may rejoin. What that leaves can differ from the calculated gap.", "without the inhibitor": "By r²SCAN+rVV10, on Ru(0001) the precursor binds by 3.2 eV and stays, and is assumed to be taken up at every collision, which is an upper limit, as any barrier on its way in is left out. On Ru(0001) its bound state already has a bond far longer than in the gas, and so is partly reacted. On GaN the precursor is taken up by reacting (O–H* + Ru(EtCp)₂ → O–Ru(EtCp)* + EtCpH), at under 10^-10 s⁻¹. On GaN that reaction may have an easier way than the one that is given, so the rate may be too low. Its calculated uptake is at least tenfold faster on Ru(0001) by all 3 methods."}}, "run_times": {"about": "Measured hours of all the calculations that this pair draws on, most of which other records share. A card is a GPU.", "programs": ["dft", "dft", "PET-MAD-S 1.6.0", "dft-python", "simple-dftd3 1.7"], "r²SCAN+rVV10": {"core_hours": 3109.01, "card_hours": 0.26}, "rev-vdW-DF2": {"core_hours": 243.8}, "optB88-vdW": {"core_hours": 287.64}, "HSE06-D3(BJ)": {"core_hours": 195.73}, "ωB97M-V": {"core_hours": 329.56, "card_hours": 0.01}, "searches, and other runs": {"core_hours": 1027.97, "card_hours": 0.27}}}